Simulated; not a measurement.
{"formula": "Hf3NiGe3", "space_group": "C2/m", "property": "band gap", "method": {"name": "HSE06, without phonons or spin–orbit coupling", "program": "dft", "known_error": "In our tests HSE06 closed several narrow gaps, of up to 0.3 eV, and an optical one of 0.75 eV. A zero can also be false where the real crystal has a lower symmetry."}, "values": {"band_gap_eV": 0.0}, "structure": {"cell": {"a": 9.875, "b": 3.869, "c": 13.123, "beta": 109.75}, "sites": [["Hf", "4i", 0.019, 0, 0.3788], ["Hf", "4i", 0.1028, 0, 0.9195], ["Hf", "4i", 0.2429, 0, 0.2295], ["Ni", "4i", 0.2645, 0, 0.6115], ["Ge", "4i", 0.3573, 0, 0.4591], ["Ge", "4i", 0.3756, 0, 0.9247], ["Ge", "4i", 0.4777, 0, 0.7648]], "relaxed_in": "r²SCAN", "starting_structure": "a calculated one from the Alexandria database"}, "ground_state": {"method": "r²SCAN", "program": "dft", "energy_above_hull_meV_per_atom": 17, "band_gap_eV": 0.0, "band_gap_with_spin_orbit_eV": 0.0, "magnetic_order": "none"}, "run_times": {"this_property": ["HSE06 single point with band energies (14 atoms, 98 k-points, bands at 11 k-points): 1.9 min on 16 vCPUs (AMD EPYC)."]}}